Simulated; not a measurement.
{"formula": "Sc3CrC3", "space_group": "Cmcm", "property": "magnetic moments under pressure", "method": {"name": "r²SCAN, from cells of slightly less and more volume with the shape and atoms relaxed, at 0 K", "program": "dft", "known_error": "In our tests of r²SCAN on three strongly magnetic metals, the net moment's fall with pressure was within 12% of the measured one in two of them, but three times too small in YFe₂, and in 29 crystals whose d ln m/d ln V was 1 or more, another meta-GGA found no magnetic order in half, and typically differed by a factor of two in the rest."}, "notes": ["The remaining notes are on the crystal's structure and ground state.", "r²SCAN puts the magnetic metals Cr, Fe and Co too low in energy beside many of their compounds, so one that has been made can seem unstable, most of all where that element is among its competing phases."], "caution": "The crystal's structure or ground state is in some doubt; see the notes after the results.", "values": {"log_moment_slope_with_log_volume": 0.72, "hydrostatic_bulk_modulus_GPa": 149}, "structure": {"cell": {"a": 8.172, "b": 9.719, "c": 4.714}, "sites": [["Sc", "4c", 0, 0.1101, 0.25], ["Sc", "8g", 0.2187, 0.3816, 0.25], ["Cr", "4c", 0, 0.6918, 0.25], ["C", "4c", 0, 0.8775, 0.25], ["C", "8g", 0.207, 0.622, 0.25]], "relaxed_in": "r²SCAN", "starting_structure": "a calculated one from the Alexandria database"}, "ground_state": {"method": "r²SCAN", "program": "dft", "energy_above_hull_meV_per_atom": 20, "magnetic_order": "ferromagnetic", "kind_of_order_is_decided_in_this_method": false}, "notes_on_the_results": {"notes": ["With 2% less and more volume (steps of 0.02 in ln V), and the shape and atoms relaxed, in the same magnetic order, the pressure changes by +3.09 and −2.86 GPa, which is a bulk modulus of 149 GPa. Each 1% of volume changes a by 0.27%, b by 0.41% and c by 0.32%.", "The integral of the spin density's size, which is 0.10 μB per atom, changes by −1.48% when squeezed and by +1.41% when stretched, so d ln m/d ln V is 0.72. The net moment changes by −0.007 and +0.006 μB per formula unit.", "The remaining notes are on the crystal's structure and ground state.", "The magnetic order is undecided, since the lowest states are too close to rank with confidence. DFT often gives a metal weak moments that the real one lacks, so this one's may not be real."]}, "run_times": {"this_property": ["r²SCAN relaxation in a fixed cell, 6 runs (14 atoms, 512 k-points, spin-polarised): from 21 s (2 steps) to 66 s (5 steps) on 16 vCPUs (AMD EPYC), summing to 4.3 min."]}}